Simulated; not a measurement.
{"guest": "I", "face": "hexagonal MoSi₂(10-11)", "about": "I in place of Mo, from the face inwards. That bears on whether it gathers at the face of a growing film of MoSi2, or is buried in it. The face was cut from the crystal with a = 4.61, c = 6.60 Å, with Si outermost.", "method": "Plane-wave PAW DFT in VASP 6.6.1, with its usual datasets at 450 eV. rev-vdW-DF2 made the structures, from the proposals of the learned potential PET-MAD. RPBE, BEEF-vdW and r²SCAN+rVV10 are single points on those, with all lengths scaled to each one's own lattice. The face is an ideal one, in a small cell with no other defect, and energies are electronic unless they say otherwise. The slab is Mo18Si40, 10.2 Å thick with its lowest 18 atoms held, in a cell of 0.71 nm² by 23.8 Å. Its k-mesh is 3×3 for structures and 4×4 shifted for energies, which are extrapolated from a Gaussian smearing of 0.2 eV, and have a dipole correction. The slab's runs have no spin, and each state was tested for a magnet from one start in rev-vdW-DF2. Against rev-vdW-DF2's, lengths are +0.5% in RPBE, +0.0% in BEEF-vdW, -0.5% in r²SCAN+rVV10. The guest is counted from HI less ½ H2, in the gas, and the atom that it replaces from solid Mo, which needn't be in equilibrium with this compound.", "search": "One Mo atom was replaced in each of 4 of its planes. At each site, PET-MAD relaxed 32 starts up to 1.5 Å off the site, and DFT the lowest one or two that stayed within 2.4 Å of it and left the other atoms on theirs. Any structure in which whole planes of the film had slid was set aside, even if lower, since these values are for the unfaulted film. The guest may be lower between the atoms, on top of the face, or where a neighbour has filled the site, none of which is sought here, and nor is any barrier.", "known_errors": ["Our check against measurements, mostly quoted ones, had only lone atoms in pure metals, with no halogen and only two on a lattice site. It added the interstitials' zero-point energies. For the deepest H's energy against the enthalpy of solution in the bulk, in 14 cases (H), rev-vdW-DF2 was off by a mean 0.11 eV (24% of their mean size), and by 21% in the changes between them, which met our mark. The first figure is 42% in RPBE, 52% in BEEF-vdW and 23% in r²SCAN+rVV10. For the face's state against the deepest, beside the enthalpy of segregation, in 15 cases (C, S, Si and H), rev-vdW-DF2 was off by a mean 0.29 eV (23% of their mean size), and by 56% in the changes between them, which missed our mark. The first figure is 25% in RPBE, 25% in BEEF-vdW and 30% in r²SCAN+rVV10. Those on a lattice site were off by 0.70 eV (50%) and 0.75 eV (79%), against measurements that we had marked beforehand as weak.", "In random samples, the differences between a case's states and tops moved by a mean 0.01 eV (1% of their mean size) and at most 0.10 eV, in 174 cases, with two more k-points each way in rev-vdW-DF2. Lone atoms' formation energies then moved by a mean 0.01 eV (1% of their mean size) and at most 0.14 eV, in 171 cases. The Bader charges' grid wasn't tested.", "Our DFT code, a second code with its own datasets, differed on the energies between states and tops by a mean 0.02 eV (1% of their mean size) and at most 0.14 eV, in 122 cases, and in r²SCAN+rVV10 by a mean 0.02 eV (1% of their mean size) and at most 0.15 eV, in 122 cases. It didn't repeat the formation energies.", "On lattice sites, a larger slab moved those differences in rev-vdW-DF2 by a mean 0.11 eV (13% of their mean size) and at most 0.53 eV, in 18 cases, and the formation energies by a mean 0.09 eV (5% of their mean size) and at most 0.59 eV, in 20 cases.", "Between the atoms, a larger slab moved those differences in rev-vdW-DF2 by a mean 0.08 eV (4% of their mean size) and at most 0.37 eV, in 9 cases, and the formation energies by a mean 0.05 eV (4% of their mean size) and at most 0.20 eV, in 9 cases.", "With three times the starts, on the same potential, 1 of 119 states and 1 of 15 tops were new or over 0.05 eV lower."], "sites": [{"site_under_the_outermost_atoms_Å": 1.2, "outcome": "No minimum was found with the guest on that site. DFT's starts ended 2 with the guest over 2.4 Å from the site."}, {"site_under_the_outermost_atoms_Å": 1.7, "outcome": "No minimum was found with the guest on that site. DFT's starts ended 2 with one of the film's atoms moved by over 1.5 Å."}, {"site_under_the_outermost_atoms_Å": 2.4, "outcome": "No minimum was found with the guest on that site. DFT's starts ended 2 with one of the film's atoms moved by over 1.5 Å."}, {"site_under_the_outermost_atoms_Å": 4.6, "the_guest_lies": "in the site", "formation_energy_eV": {"rev-vdW-DF2": 7.06, "RPBE": 7.84, "BEEF-vdW": 7.69, "r²SCAN+rVV10": 8.03, "range": "0.97 eV, 13% of their mean size", "signs": "agree"}, "in_rev-vdW-DF2": {"move_off_the_site_Å": 0.75, "height_over_the_clean_face's_outermost_atoms_Å": -3.88, "nearest_neighbours_Å": {"Si": [2.54, 2.58, 2.62, 2.71, 2.85, 2.89, 3.04, 3.09], "Mo": [2.74]}, "bader_charge_e": -0.42, "largest_move_of_a_film_atom_Å": 0.73, "it_and_its_neighbours_Å": "I 0.00 0.00 -3.88; Si 0.12 -2.45 -3.25; Si -2.42 -0.52 -4.61; Si 2.20 -0.35 -2.49; Si -1.25 -0.14 -1.49; Mo 0.68 1.60 -1.76; Si -1.27 2.48 -3.27; Si 2.07 2.01 -3.97; Si 1.58 -1.80 -5.75; Si -0.94 -0.06 -6.83"}}], "doubts": ["Some of these results are doubtful; see the notes after them."], "notes_on_the_results": {"doubts": ["The state at 4.6 Å isn't the lowest that was found. A structure with one of the film's atoms moved by over 1.5 Å lies 0.56 eV lower, in rev-vdW-DF2 on the structures' mesh, and such structures weren't sought for themselves."]}, "run_times": ["rev-vdW-DF2 single points on a crystal at several volumes in VASP, 2 runs (1 to 9 atoms): 353 to 502 s each on 16 vCPUs (AMD EPYC, Intel Xeon).", "RPBE single points on a crystal at several volumes in VASP, 2 runs (1 to 9 atoms): 25 to 166 s each on 16 vCPUs (AMD EPYC, Intel Xeon).", "BEEF-vdW single points on a crystal at several volumes in VASP, 2 runs (1 to 9 atoms): 420 to 733 s each on 16 vCPUs (AMD EPYC).", "r²SCAN+rVV10 single points on a crystal at several volumes in VASP, 2 runs (1 to 9 atoms): 94 to 584 s each on 16 vCPUs (AMD EPYC).", "a search with the learned potential PET-MAD, 5 runs (58 atoms): 49 to 122 s each on 16 vCPUs (AMD EPYC, Intel Xeon).", "rev-vdW-DF2 relaxation of a slab in VASP, with the learned potential PET-MAD choosing the steps, 10 runs (58 atoms): 481 to 4,271 s each on 16 vCPUs (AMD EPYC, Intel Xeon).", "rev-vdW-DF2 single point on a slab in VASP, with Bader's charges by critic2, 2 runs (58 atoms): 423 to 558 s each on 16 vCPUs (AMD EPYC).", "RPBE, BEEF-vdW and r²SCAN+rVV10 single points on a slab in VASP, 2 runs (58 atoms): 1,697 to 1,760 s each on 16 vCPUs (AMD EPYC).", "rev-vdW-DF2 test for spin in VASP, 2 runs (58 atoms): 1,044 to 1,057 s each on 16 vCPUs (AMD EPYC).", "rev-vdW-DF2 relaxation of a molecule, and its single points in four functionals, in VASP, 2 runs (2 atoms): 132 to 291 s each on 16 vCPUs (AMD EPYC, Intel Xeon)."]}